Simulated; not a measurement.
{"formula": "NiSe2O5", "space_group": "C2/c", "property": "electric field gradients and quadrupole couplings", "method": {"name": "r²SCAN+U (U = 2.4 eV on Ni)", "program": "our DFT code", "known_error": "In our tests on 74 crystals, none a known magnet or with a U, 83 quadrupole couplings lay typically 10% from the measured ones, but small ones can be far off, and in four salts with nearly degenerate d orbitals Fe's Mössbauer splittings were mostly 1.6 to 3 times too large."}, "notes": ["The gradients are for atoms at rest. Vzz is the tensor's principal value of largest size. A coupling is the size of eQVzz/h, for the isotope's tabulated quadrupole moment Q (Stone, IAEA, INDC(NDS)-0833, 2021). A site's number counts its element's sites in the structure's order.", "The gradient at Ni is less sure than the known error says. In our repeats of gradients over 0.3 × 10²¹ V/m² that passed our other checks, our DFT code's and VASP's sizes differed by over a quarter at 17 of 48 sites of Ni and 12 of 44 of Ir, against 4% of all others.", "The gradients are those of the magnetic state, whose order, uneven filling of the orbitals or slight distortion can give a site a gradient or an asymmetry that the structure's symmetry forbids. Where it makes a site's atoms differ, the largest is given. An NQR line leaves out the hyperfine field of that order, which would split it.", "The remaining notes are on the crystal's structure and ground state.", "In our tests on oxides of divalent Mn or Ni, the gap in r²SCAN with a U was mostly too narrow, by up to 1.8 eV.", "r²SCAN+U can choose the wrong magnetic order, or give one to a crystal that really has none."], "structure": {"cell": {"a": 7.931, "b": 10.503, "c": 5.716, "beta": 118.3}, "sites": [["Ni", "4e", 0, 0.0765, 0.25], ["Se", "8f", 0.1516, 0.3556, 0.123], ["O", "4e", 0, 0.4233, 0.25], ["O", "8f", 0.1465, 0.067, 0.6629], ["O", "8f", 0.1898, 0.2065, 0.2348]], "relaxed_in": "r²SCAN+U (U = 2.4 eV on Ni)", "starting_structure": "a guess, made by putting other elements into another crystal's structure, and relaxing or resizing it with learned potentials"}, "values": {"sites": {"Ni": {"Vzz_1e21_V_per_m2": -0.25, "asymmetry": 0.36, "isotope": "61Ni", "quadrupole_coupling_size_MHz": 0.975, "highest_NQR_line_MHz": 0.498}, "Se": {"Vzz_1e21_V_per_m2": -37.4, "asymmetry": 0.48}, "O1": {"Vzz_1e21_V_per_m2": 16.2, "asymmetry": 0.59, "Vzz_axis": "at 23° to its shortest bond (to Se)", "isotope": "17O", "quadrupole_coupling_size_MHz": 10.0, "highest_NQR_line_MHz": 2.83}, "O2": {"Vzz_1e21_V_per_m2": 13.6, "asymmetry": 0.37, "Vzz_axis": "towards a neighbouring Se", "isotope": "17O", "quadrupole_coupling_size_MHz": 8.42, "highest_NQR_line_MHz": 2.46}, "O3": {"Vzz_1e21_V_per_m2": 13.9, "asymmetry": 0.45, "Vzz_axis": "towards a neighbouring Se", "isotope": "17O", "quadrupole_coupling_size_MHz": 8.6, "highest_NQR_line_MHz": 2.49}}}, "ground_state": {"method": "r²SCAN+U", "program": "our DFT code", "energy_above_hull_meV_per_atom": 0, "magnetic_order": "antiferromagnetic"}, "notes_on_the_results": {"notes": ["By Löwdin's projections, O1's p orbital along the axis of Vzz holds 1.35 electrons, and the two across it 1.79 each on average; O2's p orbital along the axis of Vzz holds 1.42 electrons, and the two across it 1.81 each on average; O3's p orbital along the axis of Vzz holds 1.42 electrons, and the two across it 1.79 each on average. These counts move charge from anions to cations, so they compare only between sites with like neighbours, and to about 0.03 electron. In our tests such counts followed large changes of a gradient, but not always those of about 10%."]}, "run_times": {"this_property": ["Our DFT code, r²SCAN+U single point with electric field gradients (32 atoms, 90 k-points, spin-polarised): 73 s on 16 vCPUs (AMD EPYC).", "Our DFT code, r²SCAN+U single point (32 atoms, 90 k-points, spin-polarised): 2.6 min on 16 vCPUs (AMD EPYC).", "Together these used 61 vCPU-minutes."]}}